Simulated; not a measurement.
{"formula": "Ca8In3", "space_group": "P-1", "property": "surface energy and work function", "of": {"face": "(0 0 1)", "terminations": ["3 Ca, with In at 0.76 Å beneath it as cut", "2 Ca, with Ca at 0.28 Å beneath it as cut"]}, "method": {"name": "r²SCAN on a slab", "program": "our DFT code", "known_error": "In our r²SCAN tests on four faces of Fe and Ni, work functions were 0.25 to 1.0 eV too low, and Fe's mean surface energy matched measurement; other magnets' are untested."}, "notes": ["The slab was started in the crystal's magnetic order, and no other was tried at the face.", "The surface stress is rough: in our test on one face of a metal, it went from 0.8 to 1.9 N/m with the mesh and the thickness.", "The cut breaks 21.1 Ca–Ca (3.56 to 4.27 Å) and 9.9 Ca–In (3.22 to 3.68 Å) bonds per nm², for the two new faces together.", "The slab's two sides differ, so its energy and stress are their means, and any pair of numbers is in the order of the terminations.", "The slab is bare and stoichiometric. A learned potential (PET-OMat) chose its cut and starting positions, from which r²SCAN relaxed it, with its middle held. A reconstruction may have been missed, and no other thickness was tried."], "caution": "The crystal's structure or ground state is in some doubt; see the notes after the results.", "structure": {"cell": {"a": 9.583, "b": 9.661, "c": 9.727, "alpha": 69.79, "beta": 79.03, "gamma": 60.31}, "sites": [["Ca", "2i", 0.0208, 0.0994, 0.6479], ["Ca", "2i", 0.0454, 0.6219, 0.1103], ["Ca", "2i", 0.1215, 0.652, 0.7004], ["Ca", "2i", 0.2964, 0.0018, 0.1115], ["Ca", "2i", 0.3309, 0.2023, 0.3504], ["Ca", "2i", 0.3329, 0.2083, 0.7039], ["Ca", "2i", 0.3477, 0.731, 0.893], ["Ca", "2i", 0.4004, 0.5615, 0.3287], ["In", "1a", 0, 0, 0], ["In", "1g", 0, 0.5, 0.5], ["In", "2i", 0.3365, 0.34, 0.9736], ["In", "2i", 0.336, 0.8376, 0.5]], "relaxed_in": "r²SCAN", "starting_structure": "a calculated one from the Materials Project", "slab": {"atoms": 44, "thickness_A": 18.3, "surface_cell": {"a": 9.58, "b": 9.67, "gamma": 119.8}}}, "values": {"mean_surface_energy_J_per_m2": 0.6, "work_function_eV": [2.69, 2.66], "mean_tensile_surface_stress_averaged_over_directions_N_per_m": 0.8, "outer_atoms_move_out_from_slab_middle_A": [{"Ca": -0.02}, {"Ca": 0.07}]}, "ground_state": {"method": "r²SCAN", "program": "our DFT code", "energy_above_hull_meV_per_atom": 0, "magnetic_order": "ferromagnetic", "kind_of_order_is_decided_in_this_method": false}, "notes_on_the_results": {"notes": ["Another cut of this face gives 0.62 J/m², as the mean of its two sides.", "The remaining notes are on the crystal's structure and ground state.", "An estimate puts this formula's other structure higher. It rests on a stored DFT result in VASP's r²SCAN, shifted by a fit to the scale of our DFT code's r²SCAN. Only the shift depends on a structure that a learned potential relaxed.", "The magnetic order is undecided, since a rougher run with opposed spins, which are slight within the atomic spheres, ended near or below parallel spins and wasn't followed up. DFT often gives a metal weak moments that the real one lacks, so this one's may not be real."]}, "run_times": {"this_property": ["The learned potential PET-OMat, first guess at the structure, which DFT may not use (22 atoms): 7 s on 4 vCPUs (Intel Xeon).", "The learned potential PET-OMat, screening and relaxations of candidate slabs, 3 runs (at most 96 atoms): from 77 s (1 face) to 8.2 min (13 faces) on 16 vCPUs (AMD EPYC), summing to 12 min.", "Our DFT code, r²SCAN relaxation in a fixed cell, 6 runs (spin-polarised, cell with vacuum): from 5.4 min (44 atoms, 16 k-points, 5 steps) to 18 min (88 atoms, 8 k-points, 6 steps) on 16 vCPUs (AMD EPYC), summing to 64 min.", "Our DFT code, r²SCAN relaxation in a fixed cell (88 atoms, 8 k-points, spin-polarised, cell with vacuum, 7 steps): 23 min on 32 vCPUs (AMD EPYC).", "Our DFT code, r²SCAN single point, 11 runs (spin-polarised): from 5.5 min (44 atoms, 36 k-points, cell with vacuum) to 19 min (88 atoms, 18 k-points, cell with vacuum) on 16 vCPUs (AMD EPYC), summing to 1.7 h.", "Our DFT code, r²SCAN single point (88 atoms, 18 k-points, spin-polarised, cell with vacuum): 24 min on 32 vCPUs (AMD EPYC).", "Together these used 73 vCPU-hours.", "These runs were for 7 cuts of its faces together."]}}